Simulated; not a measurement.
{"formula": "TlAgHgS2", "space_group": "C2/m", "property": "refractive index and optical absorption", "method": {"name": "r²SCAN+rVV10 by independent particles, moved to HSE06's gap, without excitons, local fields, phonons or spin–orbit coupling", "program": "dft", "known_error": "In our tests on 54 crystals with direct gaps over 1.2 eV, it missed the refractive index measured below the gap by 3% on average, while Abbe numbers were about a quarter too high, and absorption near the edge was often only half the measured."}, "notes": ["If p, d or f levels of Tl and Hg form a band edge, spin–orbit coupling mixes them, which can shrink the spread between polarisations.", "The onsets share the error of HSE06's gap. In our tests on 80 compounds of Cu or Ag, HSE06 missed the measured gap by 0.35 eV on average, and was usually too narrow.", "Coordinates of k are in the reciprocal axes of the conventional cell.", "The remaining notes are on the crystal's structure and ground state.", "r²SCAN+rVV10 puts Cu's and Ag's filled d levels too high, so such a compound's gap is typically 0.6 to 1.1 eV too narrow, and can close."], "values": {"refractive_index_at_long_wavelengths": 2.94, "electronic_permittivity": 8.62, "refractive_index_at_589_nm": 3.41, "refractive_index_at_589_nm_by_polarisation": {"at 16° from c": 3.08, "at 26° from a": 3.49, "along b": 3.63}, "birefringence_at_long_wavelengths": 0.448, "birefringence_at_589_nm": 0.552, "abbe_number": null, "onset_of_direct_absorption_at_1_per_μm_eV": 1.33, "onset_above_band_gap_eV": 0.29, "onset_of_direct_absorption_at_10_per_μm_eV": 2.11, "direct_absorption_at_589_nm_per_μm": 9.9, "efficiency_of_an_ideal_solar_cell_0.5_μm_thick_by_direct_absorption_percent": 23.8}, "structure": {"cell": {"a": 15.798, "b": 4.132, "c": 7.636, "beta": 99.59}, "sites": [["Tl", "4i", 0.2394, 0, 0.1903], ["Ag", "4i", 0.1249, 0, 0.556], ["Hg", "4i", 0.5002, 0, 0.2178], ["S", "4i", 0.0894, 0, 0.8587], ["S", "4i", 0.352, 0, 0.6222]], "relaxed_in": "r²SCAN+rVV10", "starting_structure": "a calculated one from the Alexandria database"}, "ground_state": {"method": "r²SCAN+rVV10", "program": "dft", "energy_above_hull_meV_per_atom": 45, "magnetic_order": "none"}, "notes_on_the_results": {"notes": ["Every transition is moved up by 0.57 eV, which makes the least direct gap 1.32 eV, as in HSE06. The band gap in HSE06 is 1.04 eV, and without phonons nothing is absorbed between the two.", "The transition across r²SCAN+rVV10's least direct gap, at a point near k = (0.74, 0, −0.06), is allowed: its Kane energy 2|p|²/m is 1.54 eV, as a mean over polarisations.", "Some polarisation reaches 1 per μm at 1.32 eV, and at 1.96 eV all of them do, a spread of 0.64 eV. The first polarisation lies along b and the last at 23° from c, 90° apart.", "Up to 8 eV, the mean ε₂, smoothed by 0.1 eV, has a peak of 12 at 4.0 eV.", "Light of 589 nm lies above the direct gap, so the index there is the real part of a complex one, which we haven't tested and which can change fast with the wavelength. The mean index doesn't rise from 656 nm to 486, where it is 3.30 and 3.25, so it has no Abbe number.", "Sunlight (AM1.5G) offers 45.9 mA/cm² above the band gap of 1.04 eV, of which a film 500 nm thick on a mirror, with no reflection at its front, absorbs 34.6 by direct transitions. With only the radiative loss of a perfect absorber with that gap, a film's efficiency would be 23.8%."]}, "run_times": {"this_property": ["HSE06 single point with band energies (10 atoms, 80 k-points, bands at 4 k-points): 30 s on 16 vCPUs (Intel Xeon).", "HSE06 single point (10 atoms, 80 k-points): 13 s on 16 vCPUs (AMD EPYC).", "r²SCAN+rVV10 single point with independent-particle optics (10 atoms, 162 k-points, 110 bands, k·p interpolation between the k-points): 24 s on 16 vCPUs (Intel Xeon).", "r²SCAN+rVV10 single point with independent-particle optics (10 atoms, 162 k-points, 1 k-point for the optics, 16 empty bands): 21 s on 16 vCPUs (Intel Xeon).", "Together these used 23 vCPU-minutes."]}}